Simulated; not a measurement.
{"formula": "ErYCl3", "space_group": "C2/m", "property": "relaxed structure and formation energy", "method": {"name": "r²SCAN+rVV10", "program": "our DFT code"}, "notes": ["A learned potential took the relaxation's first steps, and DFT finished it. No distortion of lower symmetry was looked for, except any that an order of spins or orbitals brings, so the crystal may be unstable against one.", "The hull is built from a list of measured and predicted phases of these elements, in the same method. Most of those were relaxed by a learned potential and then loosely by DFT, which in a few left the potential's cell as it was.", "A label such as Cl1 counts that element's sites, in the structure's order.", "Our list of phases has no other structure of this formula, so none was compared.", "Er is calculated as trivalent, with its 4f electrons held in the core, so their moment and levels are left out. Its PAW file is pslibrary's, regenerated with an added f projector that was set by agreement with VASP.", "Holding 4f in the core leaves false steps in formation energy from one lanthanide to the next. The energy above the hull mostly cancels these steps. A frozen 4f shell overstates the lanthanides' contraction. In our r²SCAN tests against measured cells, insulators' volumes were typically 2% too large with Pr or Nd and 1 to 2% too small with Dy to Tm, against 0.5% too large with Y, La or Lu."], "caution": "Some of these results are doubtful; see the notes after them.", "values": {"formation_energy_eV_per_atom": -2.225, "energy_above_hull_meV_per_atom": 2, "band_gap_eV": 0.85, "gap_is_direct": false, "least_direct_gap_eV": 1.02, "density_g_per_cm3": 4.81, "volume_Å3_per_atom": 25.02, "magnetic_order_without_4f_moments": "none", "dimensions_of_bonding": 3, "is_polar": false, "nearest_neighbours_Å": {"Er–Cl": 2.66, "Y–Cl": 2.74}, "neighbours": {"Er": "5 Cl at 2.66 to 2.78 Å and 4 Y (2 at 3.63 and 2 at 3.69 Å)", "Y": "5 Cl (2 at 2.74, 2 at 2.76 and 1 at 3.09 Å), 1 Y at 3.27 Å and 4 Er (2 at 3.63 and 2 at 3.69 Å)", "Cl1": "1 Er at 2.66 Å and 2 Y at 2.74 Å", "Cl2": "1 Er at 2.68 Å and 3 Y (2 at 2.76 and 1 at 3.09 Å)", "Cl3": "3 Er (1 at 2.74 and 2 at 2.78 Å)"}, "shortest_distances_of_other_pairs_Å": {"Er–Er": 3.79}, "lowest_mixture_of_other_formulas": [{"formula": "Er2Cl3", "space_group": "C2/m", "share_of_atoms": 0.5, "formation_energy_eV_per_atom": -2.216, "structure_is_by_analogy": true}, {"formula": "Y2Cl3", "space_group": "C2/m", "share_of_atoms": 0.5, "formation_energy_eV_per_atom": -2.239, "structure_is_from": "the Materials Project"}], "energy_above_that_mixture_meV_per_atom": 2}, "structure": {"cell": {"a": 14.987, "b": 3.793, "c": 9.964, "beta": 117.96}, "sites": [["Er", "4i", 0.1372, 0, 0.2926], ["Y", "4i", 0.4114, 0, 0.0521], ["Cl", "4i", 0.0462, 0, 0.7273], ["Cl", "4i", 0.2305, 0, 0.1197], ["Cl", "4i", 0.3404, 0, 0.4894]], "relaxed_in": "r²SCAN+rVV10", "before_relaxation": {"source": "a calculated one from the Alexandria database", "space_group": "C2/m", "cell": {"a": 15.948, "b": 3.824, "c": 10.37, "beta": 120.57}, "sites": [["Er", "4i", 0.1379, 0, 0.2896], ["Y", "4i", 0.4168, 0, 0.0476], ["Cl", "4i", 0.0388, 0, 0.7357], ["Cl", "4i", 0.2235, 0, 0.1203], ["Cl", "4i", 0.3362, 0, 0.4937]]}}, "notes_on_the_results": {"notes": ["Through its 5 Cl, Er shares edges with 2 Er, and corners with 2 Er (Er–Cl–Er 86°) and 5 Y. Through its 5 Cl, Y shares edges with 4 Y, and corners with 5 Er.", "The crystal's strongest bonds, judged by their lengths, formed layers before its relaxation, and now form a three-dimensional network. A bond that joins them, Y–Cl, has shortened from 3.53 to 3.09 Å.", "The formation energy is relative to hcp Er (taken without spin, though weak 5d moments would lower that metal by about 20 meV per atom in r²SCAN with 4f frozen), hcp Y (ferromagnetic in r²SCAN+rVV10, unlike the real metal; the moments lower that metal by about 40 meV per Y atom) and Cl₂ molecules.", "No moments survive from a start with parallel spins.", "The band gap is indirect, from a point near k = (0, 0.32, 0.5) to a point near k = (1, 0.42, 0). The least direct gap lies at a point near k = (0, 0.36, 0). Here k is in the reciprocal axes of the conventional cell.", "At its size, the gap in r²SCAN+rVV10 is typically 20 to 40% too narrow, by our tests, and can be under half the real one."], "on_the_method": {"known_error": "On compounds with a large volume per atom in our tests, it missed measured formation enthalpies by 0.06 eV per atom and volumes by 1.7% on average. Its competing phases and elements may have used any of our builds. Put on one zero, their energies agreed within 0.13 meV per atom in nine of ten, but about one magnetic run in fifty ended in another state."}}, "run_times": {"relaxation_and_ground_state": ["The learned potential PET-OMat, first guess at the structure, which DFT may not use (10 atoms): 10 s on 4 vCPUs (AMD EPYC).", "Our DFT code, r²SCAN+rVV10 single point (10 atoms, 40 k-points, spin-polarised): 11 s on 4 vCPUs (Intel Xeon).", "Our DFT code, r²SCAN+rVV10 single point, 2 runs (10 atoms): 8 s (200 k-points) and 26 s (192 k-points) on 16 vCPUs.", "Our DFT code, r²SCAN+rVV10 relaxation (10 atoms, 81 k-points, 8 steps): 13 s on 16 vCPUs (Intel Xeon).", "Our DFT code, r²SCAN+rVV10 single point with band energies, 2 runs (10 atoms, 108 k-points): 7 s (bands at 29 k-points) and 14 s (bands at 142 k-points) on 16 vCPUs (Intel Xeon).", "Together these used 20 vCPU-minutes."]}}